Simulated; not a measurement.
{"formula": "LuOI", "space_group": "P4/nmm", "property": "Seebeck coefficient against doping and temperature", "of": {"carriers": "holes"}, "method": {"name": "Boltzmann equation at a constant relaxation time, on HSE06's bands with spin–orbit coupling, as our own script fitted them to its levels and r²SCAN's", "program": "The DFT code and BoltzTraP2 26.3.1", "known_error": "In our only tests with gaps over 1 eV in r²SCAN, on three oxides and TiCoSb, whose gaps reach 2.2 eV, it fell short of all 14 measured coefficients, typically by a third. Our checks add no k-points between the lines that a note describes, so a value can occasionally be off by several times what they show, above all where many bands cross near an edge, as in a supercell."}, "notes": ["Each mass is that of one parabolic band with as many holes and the same conductivity or Seebeck coefficient.", "The values without an axis are for grains of all orientations side by side.", "While one sign of carrier conducts, the coefficient depends on how the relaxation time changes with energy, and not on its length. The second set of values has scattering in proportion to the density of states, which in doped crystals missed measurements by more, nearly always falling short, and sometimes had the wrong sign.", "Doping only moves the Fermi level in the static crystal's bands, which is crude at 10²¹ per cm³. Phonon drag and polarons are left out, and whether the crystal can be so doped or so heated isn't calculated.", "The remaining notes are on the crystal's structure and ground state.", "The gap in r²SCAN+rVV10 is typically 20 to 30% too narrow, by our tests.", "With spin–orbit coupling a gap in r²SCAN+rVV10 is usually too narrow, so it needn't be nearer the real one than the gap without."], "caution": "Some of these results are doubtful; see the notes after them.", "values": {"net_doping_per_cm3": [1e+18, 1e+19, 1e+20, 1e+21], "seebeck_coefficient_microvolt_per_K": {"300 K": [578, 390, 248, 110], "600 K": [739, 541, 348, 163], "900 K": [785, 587, 389, 195]}, "seebeck_coefficient_with_scattering_by_density_of_states_microvolt_per_K": {"300 K": [411, 219, 67, 75], "600 K": [586, 389, 209, 117], "900 K": [689, 491, 301, 156]}, "seebeck_coefficient_by_axis_microvolt_per_K": {"a": {"300 K": [580, 392, 250, 112], "600 K": [742, 544, 350, 165], "900 K": [788, 589, 392, 197]}, "c": {"300 K": [564, 376, 228, 87], "600 K": [708, 510, 316, 132], "900 K": [752, 554, 357, 163]}}, "conductivity_over_relaxation_time_1e18_per_ohm_m_s": {"300 K": [0.042, 0.41, 3.9, 37], "600 K": [0.037, 0.37, 3.7, 35], "900 K": [0.035, 0.35, 3.4, 33]}, "conductivity_over_relaxation_time_by_axis_1e18_per_ohm_m_s": {"a": {"300 K": [0.057, 0.57, 5.4, 51], "600 K": [0.051, 0.51, 5.1, 49], "900 K": [0.049, 0.49, 4.8, 47]}, "c": {"300 K": [0.011, 0.11, 1.0, 8.1], "600 K": [0.0082, 0.081, 0.79, 6.6], "900 K": [0.0065, 0.065, 0.64, 5.7]}}, "fermi_level_below_the_valence_band_top_eV": {"300 K": [-0.08, -0.02, 0.05, 0.15], "600 K": [-0.26, -0.14, -0.02, 0.13], "900 K": [-0.47, -0.29, -0.11, 0.09]}, "conductivity_mass_in_electron_masses": {"300 K": [0.67, 0.68, 0.72, 0.77], "600 K": [0.76, 0.76, 0.77, 0.8], "900 K": [0.82, 0.82, 0.82, 0.85]}, "seebeck_mass_in_electron_masses": {"300 K": [1.9, 2.1, 3.1, 4.1], "600 K": [3.4, 3.4, 3.5, 3.5], "900 K": [3.2, 3.2, 3.2, 3.1]}, "highest_power_factor_over_relaxation_time_1e10_W_per_m_K2_s": {"300 K": 47, "600 K": 93, "900 K": 130}, "doping_at_that_power_factor_per_cm3": {"300 K": 7e+20, "600 K": 1e+21, "900 K": 1e+21}, "seebeck_coefficient_at_that_power_factor_microvolt_per_K": {"300 K": 136, "600 K": 166, "900 K": 195}, "gap_of_these_bands_eV": 3.99}, "structure": {"origin_choice": 2, "cell": {"a": 3.842, "c": 9.159}, "sites": [["Lu", "2c", 0.25, 0.25, 0.116], ["O", "2a", 0.75, 0.25, 0], ["I", "2c", 0.25, 0.25, 0.6788]], "relaxed_in": "r²SCAN+rVV10", "starting_structure": "a measured one from the Crystallography Open Database"}, "ground_state": {"method": "r²SCAN+rVV10", "program": "dft", "energy_above_hull_meV_per_atom": 0, "magnetic_order": "none"}, "notes_on_the_results": {"notes": ["The bands are r²SCAN's, corrected by a fit to HSE06's own levels at 42 k-points. Near the edges the fit misses a point that is left out of it by about 1 meV, on average.", "The bands have a gap of 3.99 eV, against a gap of 3.47 eV in r²SCAN with spin–orbit coupling.", "Within 0.3 eV of their top, the valence bands have maxima at Γ (one valley), at a point near k = (0.33, 0, 0) (4 valleys, 0.09 eV lower), at R (2 valleys, 0.15 eV lower) and at Γ (one valley, 0.24 eV lower). Here k is in the reciprocal axes of the conventional cell. Valleys with a barrier of under 15 meV between them count as one. Where two bands cross, the interpolation can make the crossing look like a valley.", "The sums count the calculated bands' states within 1.2 eV of the band edges, with BoltzTraP2's limit on the Fermi function's argument (fd._FD_XMAX) set to 60. For the second set, our script finds the mean squared velocity at each energy in bins of 0.005 meV, on up to eight randomly shifted k-meshes.", "BoltzTraP2 interpolated the bands from 625 k-points that symmetry leaves distinct, and misses further points near the edges by about 1 meV. The crystal's lattice planes lie up to 9.2 Å apart, so each k-point near a band edge was put on a line of 12 across the zone, at right angles to those planes. As a check, the sums were repeated with lines of half as many, and with a Fourier series that is smoother from one line to the next, each time with other random shifts. That changes the given tables of Seebeck coefficients and conductivities by 1% or less, with a coefficient's size taken as at least 86 μV/K and at most 500.", "The highest power factor is sought among the dopings of 10¹⁷ to 10²¹ per cm³ that give the coefficient the carriers' own sign, and leave the Fermi level within 0.5 eV of the gap. At 900 K it is still rising at one of those limits."]}, "run_times": {"this_property": ["r²SCAN single point, 2 runs (6 atoms): 4 s (72 k-points) and 9 s (294 k-points) on 4 vCPUs (AMD EPYC).", "r²SCAN single point with band energies, 2 runs (6 atoms, 72 k-points): 7 s (bands at 20 k-points) and 8 s (bands at 65 k-points) on 4 vCPUs (AMD EPYC).", "r²SCAN+SOC single point with band energies, 5 runs (6 atoms, 72 k-points): from 9 s (bands at 40 k-points) to 20 s (bands at 115 k-points) on 16 vCPUs (AMD EPYC), summing to 78 s.", "r²SCAN+SOC single point with band energies, 2 runs (6 atoms, 72 k-points): 15 s (bands at 10 k-points) and 15 s (bands at 11 k-points) on 4 vCPUs (AMD EPYC).", "Gaussian-process model of a hybrid's correction to the bands, 3 runs: 1 s each on 4 vCPUs (Intel Xeon), summing to 3 s.", "HSE06+SOC single point with band energies, 2 runs (6 atoms, 36 k-points, light settings): 40 s (bands at 18 k-points) and 41 s (bands at 14 k-points) on 16 vCPUs (AMD EPYC).", "r²SCAN+SOC single point with band energies, 2 runs (6 atoms, 72 k-points): 40 s (bands at 120 k-points) and 41 s (bands at 119 k-points) on 16 vCPUs (Intel Xeon).", "BoltzTraP2, band interpolation and Boltzmann transport, 3 runs (6 atoms, 6 bands): from 10 s to 12 s (both of those: 625 irreducible k-points) on 4 vCPUs (AMD EPYC), summing to 33 s.", "BoltzTraP2, band interpolation and search for valleys (6 atoms, 6 bands, 392 irreducible k-points): 4 s on 4 vCPUs (AMD EPYC).", "Together these used 71 vCPU-minutes."]}}